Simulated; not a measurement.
{"material": "amorphous Be₀.₈Hf₀.₂O₁.₂ on InGaAs₂", "family": "amorphous insulators on silicon, germanium and other cubic channels", "design": {"channel": "InGaAs2", "host": "Be", "guest": "Hf", "share": 0.2, "nitrogen": 0}, "what": "one periodic stack of amorphous Be₀.₈Hf₀.₂O₁.₂ and InGaAs₂(001), with two interfaces", "formula": "Be68Ga24Hf17In24As40O114", "method": "A stack is periodic, with two abrupt interfaces on InGaAs₂(001), and has no native oxide, interlayer, hydrogen or fixed charge. Both of the channel's faces end in Ga and In. The insulator has just enough extra anions to take the electrons of the faces' cut bonds. The channel is an unstrained, ordered cell of eight atoms, and not a random alloy. The insulator was melted and quenched between the faces by the learned potential PET-MAD, with every mass set to 25 u, under restraints that keep the channel whole, its back bonds free of anions, the anions apart and the film unpolarised. Then r²SCAN relaxed it for up to about eight steps at one k-point, with the channel's inner planes held, and lined up the two sides by the potentials at their atoms. The insulator's edges are medians over 6 cells of the glass alone, which PET-MAD quenched and r²SCAN relaxed. They are from PBE0 with 1/ε∞ of exact exchange, in one snapshot of PET-MAD's zero-point and 300 K vibrations. The channel's edges are HSE06's at r²SCAN's lattice, with the valence edge raised as spin–orbit coupling raises r²SCAN's. The code is our DFT code, but for the channel's lattice and spin–orbit shift and the glass's ε∞, which are VASP's.", "check_against_measurements": {"summary": "This method failed its check, against internal photoemission from one group on 12 channels and photoemission from seven groups on silicon. Between channels, a change in the insulator's conduction edge over the channel's valence edge was 0.68 eV off (root mean square), where 0.5 was allowed and predicting no change gives 0.70. A change of insulator was 0.69 eV off for electrons, against 0.64, and 0.87 for holes, against 0.92. Without silica, both were about twice as far off as predicting no change. Against internal photoemission, the conduction edges of insulators other than silica lay 0.5 eV too low on silicon, on average, and 0.5 eV too high on germanium. Barriers for holes were 0.7 eV too high on average, and Al₂O₃'s and HfO₂'s on silicon 0.9 to 2.3 eV too high. Nine of the alloy channels weren't compared, SiGe among them. The channel's gap, which the barrier for electrons subtracts, is unchecked, as are the density, the permittivity and the bonds.", "properties": {}}, "caveats": ["The potential feels no long-range field, and it sets where the ions near the interface end up, and so the interface's dipole. Melting eight pairs again in r²SCAN moved their mean barriers by up to 0.7 eV, and the standard errors leave that out.", "A stack has a gap if r²SCAN gives it over 0.3 eV at its one k-point. The others are averaged in, and the mean is unsound if they are the majority.", "By our own rule, a cell is partly crystallised if its cations' strongest Bragg peak is over half a perfect crystal's. Glassy ones have 0.15 to 0.4 of it, and some lie between.", "The hybrid's gaps of these glasses can miss those of real films by about 2 eV either way. Silica's is 9.9 eV against a measured 8.9 (Afanas'ev and Stesmans, 2000)."], "this_stack": {"electron_barrier_ev": 3.669, "hole_barrier_ev": 3.225, "r2scan_gap_at_one_k_point_ev": 1.346}, "mean_of_all_stacks": {"electron_barrier_ev": 3.637, "hole_barrier_ev": 3.256, "percent_with_a_gap": 100.0}, "partly_crystallised": false, "strongest_bragg_peak_of_the_cations": 0.114, "mean_atom_of_the_channel_faces": {"bonds_to_insulator_anions": 2.125, "bonds_to_insulator_cations": 0.25, "bonds_along_the_face": 0.0, "share_with_under_four_bonds": 0.0}, "largest_force_left_ev_angstrom": 0.166, "quench_ps": 14.7, "structure_from_learned_potential": {"lattice_angstrom": [[11.782, 0.0, 0.0], [0.0, 11.782, 0.0], [0.0, 0.0, 31.352]], "sites_fractional": [["Ga", 0.0328, 0.0239, 0.4702], ["In", 0.2622, 0.2369, 0.4786], ["Ga", 0.014, 0.4661, 0.4704], ["In", 0.2676, 0.7861, 0.4719], ["Ga", 0.4971, 0.0053, 0.455], ["In", 0.7659, 0.2742, 0.4821], ["Ga", 0.4731, 0.4779, 0.4623], ["In", 0.772, 0.7571, 0.4758], ["As", 0.131, 0.3594, 0.4204], ["As", 0.3823, 0.1378, 0.4169], ["As", 0.1131, 0.8762, 0.4222], ["As", 0.3788, 0.6338, 0.424], ["As", 0.6247, 0.3735, 0.4254], ["As", 0.8878, 0.1352, 0.4297], ["As", 0.6319, 0.8717, 0.4236], ["As", 0.899, 0.6213, 0.4293], ["Ga", 0.0029, 0.2521, 0.3761], ["In", 0.2488, 0.0014, 0.3751], ["Ga", 0.0012, 0.7473, 0.3769], ["In", 0.2485, 0.5019, 0.3759], ["Ga", 0.5067, 0.2544, 0.3745], ["In", 0.7596, 0.0075, 0.3775], ["Ga", 0.5041, 0.7506, 0.3765], ["In", 0.7567, 0.5067, 0.3783], ["As", 0.1151, 0.125, 0.3288], ["As", 0.385, 0.375, 0.3288], ["As", 0.1151, 0.625, 0.3288], ["As", 0.385, 0.875, 0.3288], ["As", 0.6151, 0.125, 0.3288], ["As", 0.885, 0.375, 0.3288], ["As", 0.6151, 0.625, 0.3288], ["As", 0.885, 0.875, 0.3288], ["Ga", 0.0, 0.0, 0.2818], ["In", 0.25, 0.25, 0.2818], ["Ga", 0.0, 0.5, 0.2818], ["In", 0.25, 0.75, 0.2818], ["Ga", 0.5, 0.0, 0.2818], ["In", 0.75, 0.25, 0.2818], ["Ga", 0.5, 0.5, 0.2818], ["In", 0.75, 0.75, 0.2818], ["As", 0.1151, 0.375, 0.2349], ["As", 0.385, 0.125, 0.2349], ["As", 0.1151, 0.875, 0.2349], ["As", 0.385, 0.625, 0.2349], ["As", 0.6151, 0.375, 0.2349], ["As", 0.885, 0.125, 0.2349], ["As", 0.6151, 0.875, 0.2349], ["As", 0.885, 0.625, 0.2349], ["Ga", 0.0, 0.25, 0.1879], ["In", 0.25, 0.0, 0.1879], ["Ga", 0.0, 0.75, 0.1879], ["In", 0.25, 0.5, 0.1879], ["Ga", 0.5, 0.25, 0.1879], ["In", 0.75, 0.0, 0.1879], ["Ga", 0.5, 0.75, 0.1879], ["In", 0.75, 0.5, 0.1879], ["As", 0.1151, 0.125, 0.1409], ["As", 0.385, 0.375, 0.1409], ["As", 0.1151, 0.625, 0.1409], ["As", 0.385, 0.875, 0.1409], ["As", 0.6151, 0.125, 0.1409], ["As", 0.885, 0.375, 0.1409], ["As", 0.6151, 0.625, 0.1409], ["As", 0.885, 0.875, 0.1409], ["Ga", 0.003, 0.998, 0.0964], ["In", 0.2557, 0.2492, 0.0934], ["Ga", 0.996, 0.5066, 0.0972], ["In", 0.2606, 0.7463, 0.0933], ["Ga", 0.4983, 0.0036, 0.0897], ["In", 0.7545, 0.2406, 0.095], ["Ga", 0.4972, 0.4978, 0.0923], ["In", 0.7461, 0.754, 0.0953], ["As", 0.1196, 0.3937, 0.0535], ["As", 0.3861, 0.1374, 0.0392], ["As", 0.1285, 0.887, 0.0491], ["As", 0.3881, 0.6244, 0.0417], ["As", 0.6197, 0.3651, 0.0495], ["As", 0.889, 0.1144, 0.0487], ["As", 0.6284, 0.8737, 0.0418], ["As", 0.8849, 0.631, 0.0497], ["Ga", 0.9958, 0.267, 0.0149], ["In", 0.2028, 0.0551, 0.0001], ["Ga", 0.0083, 0.7614, 0.0082], ["In", 0.2091, 0.5384, 0.9991], ["Ga", 0.507, 0.2805, 0.9918], ["In", 0.7966, 0.9649, 0.9953], ["Ga", 0.5514, 0.7117, 0.9993], ["In", 0.7619, 0.4862, 0.0068], ["O", 0.1136, 0.6915, 0.725], ["Be", 0.9729, 0.7502, 0.8123], ["O", 0.5362, 0.7683, 0.9472], ["O", 0.265, 0.4784, 0.9409], ["O", 0.9005, 0.6035, 0.7307], ["Be", 0.5437, 0.2077, 0.6968], ["O", 0.8015, 0.3495, 0.6065], ["Be", 0.7265, 0.2514, 0.5865], ["Be", 0.1313, 0.6169, 0.6829], ["Be", 0.771, 0.319, 0.8899], ["Be", 0.3202, 0.244, 0.578], ["O", 0.3983, 0.9502, 0.698], ["O", 0.525, 0.8708, 0.5663], ["Be", 0.4637, 0.5162, 0.7973], ["Be", 0.3635, 0.3269, 0.7498], ["O", 0.2988, 0.1724, 0.8583], ["Be", 0.4798, 0.3671, 0.8559], ["O", 0.678, 0.5534, 0.7244], ["O", 0.9317, 0.804, 0.763], ["O", 0.3366, 0.7453, 0.5819], ["O", 0.7641, 0.1579, 0.72], ["Be", 0.6703, 0.1792, 0.7598], ["O", 0.5415, 0.1917, 0.9457], ["Be", 0.5613, 0.7075, 0.8985], ["O", 0.7378, 0.4475, 0.8865], ["O", 0.9023, 0.3118, 0.9026], ["O", 0.1085, 0.4065, 0.8158], ["O", 0.3181, 0.2537, 0.9356], ["Be", 0.6476, 0.5295, 0.8632], ["Be", 0.0044, 0.583, 0.9433], ["O", 0.3888, 0.5315, 0.5998], ["O", 0.5441, 0.0681, 0.5864], ["O", 0.2545, 0.8216, 0.6689], ["O", 0.3962, 0.9095, 0.4863], ["Be", 0.5802, 0.6252, 0.5392], ["O", 0.8492, 0.9852, 0.6796], ["Be", 0.229, 0.4321, 0.7022], ["Be", 0.0756, 0.5294, 0.8405], ["Be", 0.3775, 0.8584, 0.6627], ["Be", 0.7916, 0.353, 0.7898], ["O", 0.9198, 0.9883, 0.6001], ["O", 0.1214, 0.8409, 0.6022], ["Be", 0.2135, 0.957, 0.9051], ["Be", 0.296, 0.6259, 0.5927], ["O", 0.6783, 0.0981, 0.8069], ["O", 0.8738, 0.834, 0.8956], ["O", 0.5225, 0.2611, 0.8342], ["Hf", 0.3904, 0.8812, 0.8431], ["Be", 0.9382, 0.2956, 0.6043], ["O", 0.8716, 0.2506, 0.8097], ["O", 0.0671, 0.1658, 0.8139], ["Be", 0.9936, 0.2884, 0.5281], ["O", 0.172, 0.7571, 0.5265], ["Be", 0.6078, 0.0785, 0.9467], ["O", 0.6903, 0.6698, 0.5234], ["Hf", 0.4209, 0.9893, 0.5432], ["O", 0.3024, 0.1482, 0.5437], ["O", 0.6777, 0.3066, 0.7759], ["O", 0.1274, 0.9681, 0.7666], ["Be", 0.2292, 0.8199, 0.5679], ["Be", 0.1748, 0.4102, 0.5286], ["Be", 0.184, 0.2112, 0.937], ["O", 0.2705, 0.3805, 0.5615], ["O", 0.2138, 0.4753, 0.7496], ["O", 0.1046, 0.2013, 0.9791], ["Be", 0.5192, 0.5615, 0.6157], ["Hf", 0.2181, 0.6315, 0.7765], ["O", 0.5534, 0.1306, 0.7372], ["Be", 0.9312, 0.5208, 0.6957], ["Be", 0.7901, 0.8206, 0.7702], ["Be", 0.3611, 0.3833, 0.9341], ["Be", 0.9456, 0.3669, 0.9439], ["O", 0.9492, 0.4805, 0.8542], ["O", 0.3378, 0.5407, 0.814], ["Be", 0.1493, 0.4448, 0.9149], ["Hf", 0.9608, 0.5828, 0.6013], ["Hf", 0.9844, 0.8433, 0.5636], ["O", 0.348, 0.0041, 0.774], ["O", 0.5003, 0.6124, 0.765], ["O", 0.0138, 0.2151, 0.7306], ["O", 0.7221, 0.2042, 0.8777], ["O", 0.4695, 0.4109, 0.9616], ["Be", 0.3621, 0.2649, 0.6626], ["Hf", 0.1848, 0.4242, 0.6222], ["O", 0.4866, 0.0488, 0.8578], ["O", 0.1175, 0.2996, 0.5155], ["Be", 0.5188, 0.719, 0.6755], ["Be", 0.9497, 0.0753, 0.5647], ["O", 0.5535, 0.4675, 0.8343], ["O", 0.2681, 0.266, 0.7756], ["Be", 0.0952, 0.9088, 0.8578], ["O", 0.4968, 0.85, 0.7909], ["O", 0.5648, 0.6687, 0.5869], ["O", 0.5158, 0.5883, 0.6662], ["O", 0.2586, 0.9498, 0.5558], ["O", 0.6851, 0.2312, 0.5404], ["Be", 0.8805, 0.5502, 0.8211], ["O", 0.0812, 0.6551, 0.9742], ["Be", 0.9974, 0.9304, 0.7772], ["O", 0.1728, 0.0773, 0.4857], ["O", 0.1267, 0.5205, 0.5083], ["O", 0.3905, 0.3695, 0.4929], ["Be", 0.4836, 0.8733, 0.9238], ["O", 0.8089, 0.4833, 0.7909], ["Be", 0.5648, 0.1681, 0.5444], ["O", 0.7897, 0.5714, 0.5985], ["Be", 0.8239, 0.9521, 0.6315], ["Hf", 0.5402, 0.472, 0.7119], ["O", 0.8911, 0.608, 0.9195], ["O", 0.7671, 0.8685, 0.821], ["Be", 0.4668, 0.7686, 0.5932], ["Be", 0.8558, 0.7072, 0.8876], ["O", 0.7374, 0.0579, 0.944], ["Be", 0.62, 0.6679, 0.7468], ["O", 0.7087, 0.9379, 0.7498], ["Be", 0.2795, 0.2857, 0.8822], ["Hf", 0.7381, 0.7444, 0.5809], ["O", 0.0138, 0.5817, 0.6621], ["O", 0.9431, 0.2163, 0.6524], ["Be", 0.8669, 0.9145, 0.8543], ["O", 0.5143, 0.8191, 0.8767], ["Be", 0.7852, 0.5762, 0.7541], ["O", 0.5917, 0.4536, 0.5961], ["O", 0.1252, 0.3616, 0.68], ["Hf", 0.0121, 0.3013, 0.8494], ["O", 0.6223, 0.5763, 0.979], ["Be", 0.5389, 0.1776, 0.6172], ["Be", 0.7352, 0.7262, 0.8275], ["O", 0.1443, 0.3041, 0.8963], ["Be", 0.7135, 0.972, 0.7989], ["O", 0.9994, 0.9955, 0.5279], ["Be", 0.7874, 0.1513, 0.836], ["Be", 0.2116, 0.0561, 0.5321], ["O", 0.4662, 0.1871, 0.6592], ["Be", 0.5285, 0.5233, 0.9484], ["O", 0.9109, 0.3708, 0.5023], ["O", 0.3465, 0.9213, 0.9083], ["O", 0.4768, 0.8023, 0.6423], ["O", 0.2802, 0.2728, 0.6254], ["Be", 0.0078, 0.312, 0.6935], ["O", 0.8927, 0.7563, 0.6106], ["O", 0.0908, 0.8955, 0.907], ["O", 0.317, 0.7618, 0.7559], ["Be", 0.7962, 0.0227, 0.7252], ["O", 0.4837, 0.5867, 0.9074], ["O", 0.356, 0.3539, 0.7008], ["Be", 0.7222, 0.4591, 0.5984], ["Hf", 0.5163, 0.96, 0.7425], ["Hf", 0.9885, 0.0789, 0.6913], ["O", 0.0394, 0.4565, 0.9435], ["O", 0.2227, 0.0727, 0.9329], ["O", 0.5095, 0.5388, 0.516], ["O", 0.6759, 0.1951, 0.6269], ["O", 0.7245, 0.702, 0.7756], ["Be", 0.456, 0.7421, 0.7603], ["O", 0.1586, 0.5415, 0.879], ["O", 0.9946, 0.8829, 0.8283], ["Hf", 0.3263, 0.579, 0.8759], ["Hf", 0.774, 0.2755, 0.6729], ["Be", 0.86, 0.5019, 0.8915], ["O", 0.7089, 0.898, 0.6135], ["Hf", 0.2441, 0.9045, 0.7279], ["O", 0.8913, 0.3952, 0.694], ["Be", 0.972, 0.8678, 0.925], ["Be", 0.7781, 0.097, 0.8996], ["O", 0.9349, 0.8669, 0.9739], ["O", 0.2322, 0.5393, 0.6699], ["O", 0.1679, 0.5833, 0.5876], ["Hf", 0.2292, 0.1058, 0.806], ["O", 0.4694, 0.3953, 0.7672], ["O", 0.6725, 0.6615, 0.8673], ["O", 0.1214, 0.9797, 0.6787], ["Hf", 0.4449, 0.4185, 0.5562], ["Hf", 0.4017, 0.097, 0.9118], ["O", 0.9217, 0.0361, 0.7563], ["O", 0.3688, 0.3916, 0.8798], ["O", 0.9468, 0.2074, 0.5641], ["O", 0.8806, 0.3516, 0.9862], ["O", 0.5237, 0.0895, 0.5057], ["O", 0.2129, 0.966, 0.8486], ["Be", 0.5677, 0.1397, 0.8381], ["Be", 0.1567, 0.8826, 0.6457], ["Be", 0.9691, 0.164, 0.7748], ["O", 0.0748, 0.6477, 0.8102], ["O", 0.4733, 0.256, 0.5742], ["Be", 0.1221, 0.6317, 0.5383], ["Be", 0.5702, 0.3452, 0.7994], ["O", 0.8485, 0.0479, 0.8626], ["O", 0.5149, 0.9915, 0.944], ["O", 0.5463, 0.771, 0.7202], ["O", 0.6135, 0.328, 0.6925], ["O", 0.3049, 0.7331, 0.8494], ["Be", 0.9817, 0.7024, 0.7361], ["O", 0.0201, 0.4083, 0.5994], ["Be", 0.1923, 0.3743, 0.7809], ["O", 0.8704, 0.6786, 0.8362], ["O", 0.8236, 0.8327, 0.5342], ["O", 0.9923, 0.6662, 0.5479], ["Be", 0.6013, 0.9503, 0.5942]]}, "structure_after_r2scan": {"lattice_angstrom": [[11.782, 0.0, 0.0], [0.0, 11.782, 0.0], [0.0, 0.0, 31.352]], "sites_fractional": [["Ga", 0.0245, 0.0204, 0.4687], ["In", 0.2523, 0.234, 0.4774], ["Ga", 0.0034, 0.4618, 0.469], ["In", 0.2607, 0.7806, 0.4715], ["Ga", 0.4907, 0.0005, 0.454], ["In", 0.7557, 0.2698, 0.4819], ["Ga", 0.4642, 0.4733, 0.4611], ["In", 0.7618, 0.7498, 0.4749], ["As", 0.1241, 0.3566, 0.4198], ["As", 0.3779, 0.1353, 0.4164], ["As", 0.1068, 0.8716, 0.4219], ["As", 0.3742, 0.6316, 0.4233], ["As", 0.6177, 0.3699, 0.4249], ["As", 0.8813, 0.1339, 0.4291], ["As", 0.6262, 0.8673, 0.4231], ["As", 0.8938, 0.6188, 0.4284], ["Ga", 0.9983, 0.2482, 0.3757], ["In", 0.2446, 0.9971, 0.3757], ["Ga", 0.9977, 0.7442, 0.3763], ["In", 0.2449, 0.4984, 0.3761], ["Ga", 0.5032, 0.2513, 0.3744], ["In", 0.7553, 0.0036, 0.3778], ["Ga", 0.5001, 0.7475, 0.3761], ["In", 0.7523, 0.5024, 0.3784], ["As", 0.1151, 0.125, 0.3288], ["As", 0.385, 0.375, 0.3288], ["As", 0.1151, 0.625, 0.3288], ["As", 0.385, 0.875, 0.3288], ["As", 0.6151, 0.125, 0.3288], ["As", 0.885, 0.375, 0.3288], ["As", 0.6151, 0.625, 0.3288], ["As", 0.885, 0.875, 0.3288], ["Ga", 0.0, 0.0, 0.2818], ["In", 0.25, 0.25, 0.2818], ["Ga", 0.0, 0.5, 0.2818], ["In", 0.25, 0.75, 0.2818], ["Ga", 0.5, 0.0, 0.2818], ["In", 0.75, 0.25, 0.2818], ["Ga", 0.5, 0.5, 0.2818], ["In", 0.75, 0.75, 0.2818], ["As", 0.1151, 0.375, 0.2349], ["As", 0.385, 0.125, 0.2349], ["As", 0.1151, 0.875, 0.2349], ["As", 0.385, 0.625, 0.2349], ["As", 0.6151, 0.375, 0.2349], ["As", 0.885, 0.125, 0.2349], ["As", 0.6151, 0.875, 0.2349], ["As", 0.885, 0.625, 0.2349], ["Ga", 0.0, 0.25, 0.1879], ["In", 0.25, 0.0, 0.1879], ["Ga", 0.0, 0.75, 0.1879], ["In", 0.25, 0.5, 0.1879], ["Ga", 0.5, 0.25, 0.1879], ["In", 0.75, 0.0, 0.1879], ["Ga", 0.5, 0.75, 0.1879], ["In", 0.75, 0.5, 0.1879], ["As", 0.1151, 0.125, 0.1409], ["As", 0.385, 0.375, 0.1409], ["As", 0.1151, 0.625, 0.1409], ["As", 0.385, 0.875, 0.1409], ["As", 0.6151, 0.125, 0.1409], ["As", 0.885, 0.375, 0.1409], ["As", 0.6151, 0.625, 0.1409], ["As", 0.885, 0.875, 0.1409], ["Ga", 0.0016, 0.9979, 0.0961], ["In", 0.2553, 0.2495, 0.0932], ["Ga", 0.9958, 0.506, 0.0966], ["In", 0.2604, 0.7462, 0.0925], ["Ga", 0.4975, 0.0021, 0.0897], ["In", 0.7518, 0.243, 0.0945], ["Ga", 0.4946, 0.4986, 0.0915], ["In", 0.7451, 0.7548, 0.0947], ["As", 0.1176, 0.3907, 0.0527], ["As", 0.3817, 0.1337, 0.0382], ["As", 0.1241, 0.8841, 0.0483], ["As", 0.3827, 0.6211, 0.0397], ["As", 0.611, 0.3609, 0.048], ["As", 0.8832, 0.111, 0.0485], ["As", 0.6216, 0.8701, 0.0407], ["As", 0.8812, 0.6276, 0.0486], ["Ga", 0.9904, 0.2636, 0.0157], ["In", 0.1955, 0.0527, 0.9997], ["Ga", 0.0021, 0.7596, 0.0071], ["In", 0.2, 0.5353, 0.9968], ["Ga", 0.4968, 0.2738, 0.9895], ["In", 0.7886, 0.9625, 0.9949], ["Ga", 0.5456, 0.7078, 0.9966], ["In", 0.7532, 0.4845, 0.0067], ["O", 0.1018, 0.688, 0.7243], ["Be", 0.9589, 0.7441, 0.8112], ["O", 0.5339, 0.7638, 0.9441], ["O", 0.2572, 0.4754, 0.9383], ["O", 0.8877, 0.5984, 0.7296], ["Be", 0.5294, 0.2043, 0.6957], ["O", 0.7877, 0.3438, 0.6054], ["Be", 0.7113, 0.2464, 0.5858], ["Be", 0.1186, 0.6129, 0.6827], ["Be", 0.7566, 0.3192, 0.8901], ["Be", 0.3074, 0.2385, 0.5766], ["O", 0.3874, 0.945, 0.6954], ["O", 0.5156, 0.8622, 0.5633], ["Be", 0.4503, 0.5084, 0.7953], ["Be", 0.3503, 0.3238, 0.7469], ["O", 0.2843, 0.1681, 0.8562], ["Be", 0.4659, 0.3592, 0.8538], ["O", 0.6645, 0.5493, 0.7224], ["O", 0.9177, 0.7986, 0.7616], ["O", 0.3243, 0.7397, 0.5801], ["O", 0.751, 0.1517, 0.7189], ["Be", 0.6577, 0.1732, 0.7582], ["O", 0.5272, 0.1835, 0.9431], ["Be", 0.5476, 0.6984, 0.8955], ["O", 0.7235, 0.4446, 0.8829], ["O", 0.8887, 0.3319, 0.9031], ["O", 0.0978, 0.4005, 0.813], ["O", 0.3059, 0.2487, 0.9335], ["Be", 0.6345, 0.523, 0.8596], ["Be", 0.9982, 0.5789, 0.9425], ["O", 0.3762, 0.527, 0.598], ["O", 0.5275, 0.0592, 0.5865], ["O", 0.2426, 0.8192, 0.6657], ["O", 0.3895, 0.9041, 0.4839], ["Be", 0.5702, 0.6175, 0.5381], ["O", 0.8354, 0.9796, 0.6783], ["Be", 0.2167, 0.4314, 0.7008], ["Be", 0.0626, 0.5247, 0.8379], ["Be", 0.3661, 0.8547, 0.6602], ["Be", 0.7773, 0.3478, 0.789], ["O", 0.9044, 0.9833, 0.598], ["O", 0.1089, 0.8377, 0.5997], ["Be", 0.2001, 0.9521, 0.9045], ["Be", 0.2825, 0.6211, 0.5919], ["O", 0.6644, 0.0921, 0.8065], ["O", 0.8657, 0.824, 0.8947], ["O", 0.5087, 0.2525, 0.8324], ["Hf", 0.3712, 0.8727, 0.8405], ["Be", 0.9232, 0.2903, 0.6029], ["O", 0.8579, 0.2468, 0.8094], ["O", 0.0541, 0.1619, 0.8119], ["Be", 0.9812, 0.2847, 0.527], ["O", 0.1608, 0.7496, 0.5244], ["Be", 0.5963, 0.0713, 0.9446], ["O", 0.6808, 0.6607, 0.522], ["Hf", 0.4103, 0.9825, 0.5418], ["O", 0.2904, 0.1424, 0.5427], ["O", 0.6647, 0.2999, 0.7745], ["O", 0.1126, 0.9613, 0.7643], ["Be", 0.2165, 0.814, 0.5657], ["Be", 0.1615, 0.405, 0.5275], ["Be", 0.1732, 0.2061, 0.9364], ["O", 0.2585, 0.3755, 0.5596], ["O", 0.2064, 0.4749, 0.7483], ["O", 0.0955, 0.1969, 0.9782], ["Be", 0.5061, 0.5562, 0.6141], ["Hf", 0.2094, 0.6316, 0.7777], ["O", 0.5404, 0.1259, 0.7357], ["Be", 0.9188, 0.5157, 0.6945], ["Be", 0.7768, 0.8149, 0.7689], ["Be", 0.3514, 0.378, 0.932], ["Be", 0.9396, 0.3689, 0.9461], ["O", 0.9383, 0.474, 0.8498], ["O", 0.3264, 0.5297, 0.8131], ["Be", 0.1399, 0.4391, 0.9136], ["Hf", 0.9499, 0.5805, 0.6], ["Hf", 0.9709, 0.8397, 0.5618], ["O", 0.3317, 0.0004, 0.7702], ["O", 0.4853, 0.6067, 0.763], ["O", 0.9991, 0.2098, 0.7291], ["O", 0.7187, 0.2017, 0.8784], ["O", 0.4605, 0.4036, 0.9591], ["Be", 0.3481, 0.2614, 0.6608], ["Hf", 0.1703, 0.4188, 0.6211], ["O", 0.4662, 0.0391, 0.8533], ["O", 0.1046, 0.2948, 0.5139], ["Be", 0.5069, 0.7151, 0.6734], ["Be", 0.9361, 0.0707, 0.5629], ["O", 0.5396, 0.4586, 0.8318], ["O", 0.2556, 0.2617, 0.7724], ["Be", 0.0825, 0.9038, 0.8561], ["O", 0.4804, 0.8453, 0.7887], ["O", 0.5533, 0.6625, 0.5853], ["O", 0.5024, 0.5844, 0.6642], ["O", 0.2475, 0.942, 0.5518], ["O", 0.6717, 0.2265, 0.5395], ["Be", 0.8636, 0.5445, 0.8199], ["O", 0.075, 0.6561, 0.9715], ["Be", 0.9836, 0.9246, 0.7757], ["O", 0.1643, 0.074, 0.4833], ["O", 0.1154, 0.5154, 0.5068], ["O", 0.3811, 0.3641, 0.491], ["Be", 0.4733, 0.8643, 0.9207], ["O", 0.7922, 0.4786, 0.7892], ["Be", 0.551, 0.1649, 0.543], ["O", 0.7788, 0.5658, 0.5966], ["Be", 0.8096, 0.9474, 0.6303], ["Hf", 0.526, 0.4682, 0.7101], ["O", 0.8859, 0.5944, 0.917], ["O", 0.7533, 0.8625, 0.8204], ["Be", 0.4549, 0.7624, 0.5911], ["Be", 0.8542, 0.6967, 0.8865], ["O", 0.7265, 0.0538, 0.9434], ["Be", 0.6062, 0.6625, 0.7452], ["O", 0.6963, 0.9325, 0.749], ["Be", 0.2662, 0.2795, 0.8811], ["Hf", 0.7251, 0.7385, 0.5796], ["O", 0.0015, 0.577, 0.6611], ["O", 0.9285, 0.2095, 0.6504], ["Be", 0.8545, 0.9072, 0.8537], ["O", 0.4904, 0.8054, 0.8739], ["Be", 0.7714, 0.5714, 0.7524], ["O", 0.5799, 0.4491, 0.5942], ["O", 0.1119, 0.3585, 0.6796], ["Hf", 0.0011, 0.3001, 0.8473], ["O", 0.6137, 0.5702, 0.9766], ["Be", 0.5243, 0.1697, 0.6165], ["Be", 0.7198, 0.7202, 0.8265], ["O", 0.1307, 0.2995, 0.895], ["Be", 0.6998, 0.9659, 0.7983], ["O", 0.988, 0.9916, 0.526], ["Be", 0.7744, 0.147, 0.8358], ["Be", 0.2021, 0.0507, 0.5297], ["O", 0.4516, 0.1832, 0.6582], ["Be", 0.5177, 0.518, 0.9471], ["O", 0.8998, 0.367, 0.5004], ["O", 0.3311, 0.914, 0.9064], ["O", 0.4662, 0.7989, 0.64], ["O", 0.2656, 0.2671, 0.6237], ["Be", 0.9952, 0.3085, 0.6932], ["O", 0.8809, 0.7517, 0.6089], ["O", 0.0796, 0.891, 0.9053], ["O", 0.3052, 0.7569, 0.7522], ["Be", 0.7845, 0.0172, 0.7246], ["O", 0.468, 0.5811, 0.9065], ["O", 0.3437, 0.3528, 0.698], ["Be", 0.7104, 0.4544, 0.5971], ["Hf", 0.5025, 0.9547, 0.7405], ["Hf", 0.9744, 0.0743, 0.6893], ["O", 0.0378, 0.4535, 0.9456], ["O", 0.2112, 0.0674, 0.9318], ["O", 0.4978, 0.5333, 0.5147], ["O", 0.6612, 0.1892, 0.626], ["O", 0.7106, 0.6971, 0.774], ["Be", 0.4427, 0.7374, 0.7577], ["O", 0.1448, 0.5339, 0.8769], ["O", 0.9817, 0.8773, 0.8269], ["Hf", 0.3129, 0.5714, 0.8745], ["Hf", 0.7604, 0.2697, 0.672], ["Be", 0.8548, 0.4797, 0.8906], ["O", 0.6961, 0.8923, 0.6124], ["Hf", 0.2301, 0.8999, 0.7251], ["O", 0.8785, 0.3901, 0.6927], ["Be", 0.9621, 0.8622, 0.9243], ["Be", 0.7692, 0.0922, 0.8994], ["O", 0.9272, 0.865, 0.973], ["O", 0.2184, 0.536, 0.6676], ["O", 0.1541, 0.5782, 0.586], ["Hf", 0.2163, 0.1023, 0.8035], ["O", 0.457, 0.3885, 0.765], ["O", 0.6506, 0.6547, 0.863], ["O", 0.1072, 0.9759, 0.6761], ["Hf", 0.4324, 0.4131, 0.5549], ["Hf", 0.388, 0.0894, 0.9094], ["O", 0.9079, 0.0309, 0.7553], ["O", 0.3554, 0.3851, 0.8776], ["O", 0.9324, 0.2026, 0.5622], ["O", 0.875, 0.349, 0.9875], ["O", 0.5128, 0.085, 0.5049], ["O", 0.1996, 0.9611, 0.8462], ["Be", 0.5469, 0.1289, 0.8335], ["Be", 0.1441, 0.8793, 0.6433], ["Be", 0.957, 0.1574, 0.7733], ["O", 0.0595, 0.6424, 0.8084], ["O", 0.4608, 0.2498, 0.5727], ["Be", 0.1091, 0.6266, 0.5364], ["Be", 0.5568, 0.3383, 0.7977], ["O", 0.8363, 0.0409, 0.8619], ["O", 0.5054, 0.9833, 0.9389], ["O", 0.5341, 0.7659, 0.7183], ["O", 0.6003, 0.3236, 0.6912], ["O", 0.2814, 0.7222, 0.8415], ["Be", 0.9704, 0.6964, 0.7356], ["O", 0.0065, 0.4024, 0.5977], ["Be", 0.1837, 0.3727, 0.7787], ["O", 0.8557, 0.6723, 0.8351], ["O", 0.8099, 0.8278, 0.5328], ["O", 0.9792, 0.6617, 0.5457], ["Be", 0.5865, 0.9418, 0.5935]]}, "definitions": "The barrier for holes is the channel's valence edge less the insulator's, and that for electrons is the insulator's conduction edge less the channel's. By our own rule, the glass's valence edge passes over one filled level for every 20 anions, which in oxides usually puts it 0.2 to 0.7 eV under the highest, and with nitrogen can put it further. Its conduction edge passes over up to as many empty levels that are spread over fewer than ten atoms.", "run_times": ["r²SCAN and HSE06 on the channel's crystal in our DFT code (8 atoms): 279 s on 16 vCPUs (AMD EPYC).", "melt, quench and vibrations of the glass with PET-MAD, 6 runs (132 atoms): 2,787 to 2,950 s each on 4 vCPUs (AMD EPYC).", "r²SCAN relaxation of the glass in our DFT code, 6 runs (132 atoms): 144 to 952 s each on 16 vCPUs (AMD EPYC, Intel Xeon).", "levels of the glass in our DFT code, once with HSE06 and twice with dielectric-dependent PBE0, 6 runs (132 atoms): 293 to 838 s each on 16 vCPUs (AMD EPYC, Intel Xeon).", "melt and quench of the insulator on the channel with PET-MAD, 10 runs (287 atoms): 666 to 1,872 s each on 16 vCPUs (AMD EPYC, Intel Xeon).", "r²SCAN relaxation of the stack in our DFT code, 10 runs (287 atoms): 235 to 512 s each on 16 vCPUs (AMD EPYC, Intel Xeon)."]}